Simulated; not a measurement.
{"formula": "Cs2OsS4", "space_group": "P2_1/m", "property": "effective masses", "method": {"name": "r²SCAN+rVV10 without spin–orbit coupling or phonons, as the bare bands' conductivity masses, averaged over each edge's carriers at 300 K", "program": "The DFT code and BoltzTraP2 26.3.1"}, "notes": ["A carrier's mass is the harmonic mean over directions.", "The distance to the next band is the least at one k-point, among the states within 0.1 eV of the edge.", "The masses are averaged over magnetic domains.", "Spin–orbit coupling on its heavy atoms can change the masses markedly.", "The moments are held in their order, which a real crystal may have lost at 300 K. Another order, even of nearly the same energy, can halve or double a heavy mass.", "The remaining notes are on the crystal's structure and ground state.", "Without a U, the gap in r²SCAN+rVV10 of a compound with moments on an open d shell can be several times too narrow.", "The magnetic orders were compared without spin–orbit coupling, which is strong on Os, and can change which is lowest.", "r²SCAN+rVV10 can choose the wrong magnetic order, or give one to a crystal that really has none."], "caution": "Some of these results are doubtful; see the notes after them.", "values": {"electron_mass_mₑ": 5.4, "electron_masses_by_direction_mₑ": {"along b": 3.5, "at 3° from a": 5.7, "at 3° from the normal to the ab plane": 11}, "electron_density_of_states_mass_mₑ": 5.6, "effective_density_of_conduction_states_at_300_K_per_cm3": 3.3e+20, "distance_to_the_next_conduction_band_of_its_spin_eV": 0.0, "hole_mass_mₑ": 13, "hole_masses_by_direction_mₑ": {"at 10° from the normal to the ab plane": 7.5, "along b": 18, "at 10° from a": 22}, "hole_density_of_states_mass_mₑ": 11, "effective_density_of_valence_states_at_300_K_per_cm3": 8.7e+20, "distance_to_the_next_valence_band_of_its_spin_eV": 0.0}, "structure": {"cell": {"a": 6.945, "b": 7.115, "c": 9.894, "beta": 111.02}, "sites": [["Cs", "2e", 0.1207, 0.25, 0.3833], ["Cs", "2e", 0.2954, 0.25, 0.9817], ["Os", "2e", 0.659, 0.25, 0.76], ["S", "2e", 0.808, 0.25, 0.9956], ["S", "2e", 0.8878, 0.25, 0.6577], ["S", "4f", 0.535, 0.5039, 0.3052]], "relaxed_in": "r²SCAN+rVV10", "starting_structure": "a calculated one from the Alexandria database"}, "ground_state": {"method": "r²SCAN+rVV10", "program": "dft", "energy_above_hull_meV_per_atom": 89, "magnetic_order": "antiferromagnetic"}, "notes_on_the_results": {"notes": ["The gap of these bands, 0.71 eV, is well under HSE06's, 1.43, so their edges may be other states than the real ones, or have other shapes.", "The magnetic cell is twice as large as the crystal's primitive cell. That folds the bands, so the next band can be the same one, brought from another wavevector.", "The remaining notes are on the crystal's structure and ground state.", "The crystal's relaxation moved far from the starting structure."], "on_the_method": {"known_error": "We have no test on magnets or on bands as narrow as its electrons' and holes', whose masses depend strongly on the functional, and whose real carriers often hop as small polarons."}}, "run_times": {"this_property": ["r²SCAN+rVV10 single point with band energies, 6 runs (28 atoms, 45 k-points, spin-polarised): from 30 s (bands at 1 k-point) to 6.2 min (bands at 320 k-points) on 16 vCPUs (Intel Xeon), summing to 23 min.", "BoltzTraP2, band interpolation and Boltzmann transport (28 atoms, 18 bands, 468 irreducible k-points): 4 s on 4 vCPUs (AMD EPYC).", "Together these used 6.1 vCPU-hours."]}}